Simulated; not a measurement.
{"formula": "Pt2Si3", "space_group": "P6_3/mmc", "property": "Bader charges", "method": {"name": "r²SCAN, with Bader's analysis of the density", "program": "our DFT code", "known_error": "In our tests on over 100 crystals, our DFT code's and VASP's mean charges of an element differed by 0.01 e in the median, and by about 0.3 e at most, in perchlorates, where our DFT code's match a calculation with all the electrons."}, "notes": ["Sites are numbered by element in the order of the structure's list, and are given only where an element's atoms differ by 0.05 e or more.", "A Bader charge is not an oxidation state: in a salt it's usually smaller, and in an alloy it also counts how the atoms share the space.", "Our own script averages the atoms' charges, and gives any maximum of the density on a bond between two like atoms of a non-metal or metalloid to those atoms.", "Electrons between the atoms, as in an electride, count as an atom's unless the density has a maximum there.", "The values leave out spin–orbit coupling."], "values": {"mean_charges_e": {"Pt": -1.77, "Si": 1.18}, "charges_of_unlike_sites_e": {"Si1": 0.71, "Si2": 1.41}, "mean_basin_volumes_Å3": {"Pt": 22.7, "Si": 11.3}}, "structure": {"cell": {"a": 3.91, "c": 12.011}, "sites": [["Pt", "4f", "1/3", "2/3", 0.1369], ["Si", "2b", 0, 0, 0.25], ["Si", "4f", "1/3", "2/3", 0.5648]], "relaxed_in": "r²SCAN", "starting_structure": "a calculated one from the Materials Project"}, "ground_state": {"method": "r²SCAN", "program": "our DFT code", "energy_above_hull_meV_per_atom": 17, "magnetic_order": "none"}, "run_times": {"this_property": ["Our DFT code, r²SCAN single point with Bader charges (10 atoms, 676 k-points): 28 s on 4 vCPUs (AMD EPYC)."]}}